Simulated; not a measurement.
{"formula": "K2Cr2US6", "space_group": "C2/m", "property": "band gap", "method": {"name": "HSE06, without phonons or spin–orbit coupling", "program": "dft", "known_error": "We have no test on such magnets, and in our tests on four magnetic dioxides of actinides HSE06 missed the measured gap by 0.3 eV on average."}, "notes": ["The least direct gap is taken within one spin.", "HSE06's band edges were sought on its k-mesh, at points where the ground state's bands lie at or near their edges, and where its own levels pointed to a narrower gap. So a place that symmetry doesn't fix is usually taken from those bands, and is only rough.", "HSE06 can open a false gap in a magnetic chalcogenide, pnictide or intermetallic compound of V, Cr, Fe, Co or Ni that is really a metal, or make a real gap far too wide: in one of our tests three times the measured one.", "HSE06 with spin–orbit coupling isn't set up here for magnets.", "Spin–orbit coupling, which is left out, splits a partly filled f shell, and may change this gap markedly.", "Coordinates of k are in the reciprocal axes of the conventional cell.", "The remaining notes are on the crystal's structure and ground state.", "A partly filled 5f shell has several states in r²SCAN, and a calculation can end in one that is up to 0.1 eV per atom above the lowest, with another gap and another ranking of the magnetic orders.", "The ground state's moments on uranium are the spins alone, without the orbital moments that spin–orbit coupling brings. The real moments on uranium, and their order, may be quite different, or they may vanish.", "r²SCAN puts the filled 5f levels of uranium too high and the empty ones too low, so the real gap may be much wider than r²SCAN's.", "The ground state's two gaps alone don't show whether spin–orbit coupling has inverted the bands.", "r²SCAN can choose the wrong magnetic order, or give one to a crystal that really has none."], "caution": "The crystal's structure or ground state is in some doubt; see the notes after the results.", "values": {"band_gap_eV": 1.85, "gap_type": "indirect, but nearly direct", "valence_top_at": "near k = (0.53, 0, −0.19)", "conduction_bottom_at": "near k = (0.65, 0, −0.19)", "least_direct_gap_eV": 1.88, "least_direct_gap_at": "near k = (0.61, 0, −0.18)", "band_gap_with_spin_orbit_eV": null}, "structure": {"cell": {"a": 6.301, "b": 11.173, "c": 7.761, "beta": 105.26}, "sites": [["K", "4g", 0, 0.1615, 0], ["Cr", "4h", 0, 0.3333, 0.5], ["U", "2c", 0, 0, 0.5], ["S", "4i", 0.3027, 0, 0.314], ["S", "8j", 0.2372, 0.1812, 0.6835]], "relaxed_in": "r²SCAN", "starting_structure": "a calculated one from the Alexandria database"}, "ground_state": {"method": "r²SCAN", "program": "dft", "energy_above_hull_meV_per_atom": 19, "band_gap_eV": 0.33, "band_gap_with_spin_orbit_eV": 0.24, "magnetic_order": "ferromagnetic", "kind_of_order_is_decided_in_this_method": false}, "notes_on_the_results": {"notes": ["At their nearest, the two edges' k-points lie 0.12 Å⁻¹ apart.", "Both edges belong to the majority spin.", "The remaining notes are on the crystal's structure and ground state.", "The magnetic order is undecided, since the lowest states are too close to rank with confidence."]}, "run_times": {"this_property": ["HSE06 single point with band energies, 2 runs (11 atoms, 30 k-points, bands at 9 k-points, spin-polarised): 6.5 to 13 min each on 16 vCPUs (Intel Xeon).", "PBEsol+U single point, 2 runs (11 atoms, 12 k-points, spin-polarised): 16 to 85 s each on 4 vCPUs (Intel Xeon).", "PBEsol+U search for the lowest filling of the orbitals (11 atoms, 12 k-points, spin-polarised, light settings): 90 s on 4 vCPUs (Intel Xeon).", "Together these used 5.4 vCPU-hours."]}}